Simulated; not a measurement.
{"formula": "Sc3Ag4", "space_group": "I4/mmm", "property": "surface energy and work function", "of": {"face": "(1 0 1)", "terminations": ["Sc, with Ag at 0.48 Å and Sc at 1.03 Å beneath it as cut", "Ag, with Sc at 0.55 Å beneath it as cut"]}, "method": {"name": "r²SCAN on a slab", "program": "dft", "known_error": "In our r²SCAN tests on four faces of Fe and Ni, work functions were 0.25 to 1.0 eV too low, and Fe's mean surface energy matched measurement; other magnets' are untested."}, "notes": ["The slab was started in the crystal's magnetic order, and no other was tried at the face.", "The surface stress is rough: in our test on one face of a metal, it went from 0.8 to 1.9 N/m with the mesh and the thickness.", "The moments are sizes, for each element's outermost atoms, however deep those lie. Each is within a sphere whose radius is about 0.4 of its atom's shortest bond, so a change in that bond at the face changes the value by that alone.", "The cut breaks 23.0 Sc–Ag (2.89 to 3.00 Å), 12.8 Sc–Sc (3.22 to 3.53 Å) and 10.2 Ag–Ag (2.92 Å) bonds per nm², for the two new faces together.", "The slab's two sides differ, so its energy and stress are their means, and any pair of numbers is in the order of the terminations.", "The slab is bare and stoichiometric. A learned potential (PET-OMat) chose its cut and starting positions, from which r²SCAN relaxed it, with its middle held. A reconstruction may have been missed, and no other thickness was tried.", "The remaining notes are on the crystal's structure and ground state.", "r²SCAN can give a metal moments that are too large, or that the real one lacks, and can choose the wrong order."], "values": {"mean_surface_energy_J_per_m2": 1.47, "work_function_eV": [3.31, 3.58], "mean_tensile_surface_stress_averaged_over_directions_N_per_m": 1.3, "outer_atoms_move_out_from_slab_middle_A": [{"Sc": -0.13}, {"Ag": -0.1}], "moment_within_spheres_of_topmost_atoms_μB": [{"Sc": 0.26}, {"Sc": 0.32}], "their_moment_within_spheres_in_the_crystal_μB": [{"Sc": 0.0}, {"Sc": 0.35}]}, "structure": {"cell": {"a": 3.534, "c": 21.85}, "sites": [["Sc", "2a", 0, 0, 0], ["Sc", "4e", 0, 0, 0.2965], ["Ag", "4e", 0, 0, 0.1373], ["Ag", "4e", 0, 0, 0.4322]], "relaxed_in": "r²SCAN", "starting_structure": "a calculated one from the Alexandria database", "slab": {"atoms": 42, "thickness_A": 10.5, "surface_cell": {"a": 3.53, "b": 22.13, "gamma": 90.0}}}, "ground_state": {"method": "r²SCAN", "program": "dft", "energy_above_hull_meV_per_atom": 28, "magnetic_order": "antiferromagnetic"}, "notes_on_the_results": {"notes": ["Another cut of this face gives 1.47 J/m²."]}, "run_times": {"this_property": ["The learned potential PET-OMat, first guess at the structure, which DFT may not use (14 atoms): 13 s on 4 vCPUs (Intel Xeon).", "The learned potential PET-OMat, screening and relaxations of candidate slabs, 3 runs (at most 96 atoms): from 25 s (1 face) to 2.0 min (12 faces) on 16 vCPUs (AMD EPYC), summing to 3.2 min.", "r²SCAN relaxation in a fixed cell, 4 runs (spin-polarised, cell with vacuum): from 39 s (14 atoms, 121 k-points, 4 steps) to 11 min (42 atoms, 22 k-points, 4 steps) on 16 vCPUs (Intel Xeon), summing to 24 min.", "r²SCAN single point, 7 runs (spin-polarised): from 70 s (14 atoms, 768 k-points) to 11 min (42 atoms, 48 k-points, cell with vacuum) on 16 vCPUs (Intel Xeon), summing to 33 min.", "Together these used 16 vCPU-hours.", "These runs were for 4 cuts of its faces together."]}}